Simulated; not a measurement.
{"formula": "Eu6SeO12", "space_group": "R-3", "property": "refractive index and optical absorption", "method": {"name": "r²SCAN by independent particles, moved to HSE06's gap, without excitons, local fields, phonons or spin–orbit coupling", "program": "dft", "known_error": "We have no test on magnets, and in our tests on 54 other crystals with direct gaps over 1.2 eV, it missed the refractive index measured below the gap by 3% on average."}, "notes": ["Spin–orbit coupling, which is left out, splits a partly filled f shell, and may change the gap and this spectrum markedly.", "The onsets share the error of HSE06's gap. We have no test on trivalent europium, whose empty 4f level may set the gap, and in our tests on three chalcogenides of divalent europium, whose gaps start from 4f levels, HSE06 was 1 to 1.5 eV narrower than the measured gap.", "The remaining notes are on the crystal's structure and ground state.", "r²SCAN puts Eu's filled 4f levels too high, which narrows the gap of a compound of divalent Eu or closes it, and its volume can be 5% too small. It also binds trivalent Eu too weakly, by about 0.6 eV for each Eu atom beyond its usual error, in our test against measurement.", "Beside the open 4f shell of trivalent Ce, Eu or Yb, the gap in r²SCAN usually opens at the 4f levels, and was 4 to 8 times too narrow in our tests on five oxides.", "r²SCAN can choose the wrong magnetic order, or give one to a crystal that really has none."], "caution": "Some of these results are doubtful; see the notes after them.", "values": {"refractive_index_at_long_wavelengths": 2.09, "electronic_permittivity": 4.37, "refractive_index_at_589_nm": 2.19, "refractive_index_at_589_nm_by_polarisation": {"across c": 2.23, "along c": 2.11}, "birefringence_at_long_wavelengths": 0.102, "birefringence_at_589_nm": 0.121, "abbe_number": 12, "onset_of_direct_absorption_at_1_per_μm_eV": 3.16, "onset_above_band_gap_eV": 0.1, "onset_of_direct_absorption_at_10_per_μm_eV": 3.2, "direct_absorption_at_589_nm_per_μm": 0, "efficiency_of_an_ideal_solar_cell_0.5_μm_thick_by_direct_absorption_percent": 3.1}, "structure": {"cell": {"a": 9.831, "c": 9.522}, "sites": [["Eu", "18f", 0.0488, 0.2573, 0.6515], ["Se", "3a", 0, 0, 0], ["O", "18f", 0.0338, 0.2282, 0.404], ["O", "18f", 0.0448, 0.1745, 0.8946]], "relaxed_in": "r²SCAN", "starting_structure": "a guess, made by putting other elements into another crystal's structure, and relaxing or resizing it with learned potentials"}, "ground_state": {"method": "r²SCAN", "program": "dft", "energy_above_hull_meV_per_atom": 1, "magnetic_order": "ferromagnetic"}, "notes_on_the_results": {"notes": ["Every transition is moved up by 2.81 eV, which makes the least direct gap 3.06 eV, as in HSE06. That is also its band gap.", "The transition across r²SCAN's least direct gap, at Γ, is forbidden or nearly so: its Kane energy 2|p|²/m is under 0.01 eV. The first transition at that point whose mean Kane energy is 1 eV or more lies 3.02 eV higher.", "The polarisations' onsets lie close together: their spread, from where one reaches 1 per μm to where all do, is 0.01 eV.", "Up to 10 eV, the mean ε₂, smoothed by 0.1 eV, has peaks of 3.9 at 3.7 eV, 1.6 at 5.0 eV and 1.6 at 6.7 eV.", "Sunlight (AM1.5G) offers 1.6 mA/cm² above the band gap of 3.06 eV, of which a film 500 nm thick on a mirror, with no reflection at its front, absorbs 1.2. With only the radiative loss of a perfect absorber with that gap, a film's efficiency would be 3.1%. That is as uncertain as the absorption near the edge.", "The shift exceeds the gap that it corrects, so the strength of the absorption near the edge is uncertain. Where that absorption is strong, the index is uncertain too, even at long wavelengths. In a magnet one shift for all transitions is crude, and those within an ion's own shell, which colour many such crystals, are missing. r²SCAN misplaces the f levels of Eu, so the transitions from or to them are unreliable.", "The remaining notes are on the crystal's structure and ground state.", "Its Eu has a moment of about 6 μB, which marks it as trivalent, or nearly so. The real trivalent ion has no moment in its ground state, since its orbital moment, which is left out here, cancels its spin. r²SCAN also puts its one empty majority-spin 4f level at or just above the Fermi level, which closes any real gap or makes it far too narrow."]}, "run_times": {"this_property": ["HSE06 single point with band energies (19 atoms, 54 k-points, bands at 4 k-points, spin-polarised): 2.6 min on 16 vCPUs (Intel Xeon).", "r²SCAN single point with independent-particle optics (19 atoms, 192 k-points, 243 bands, k·p interpolation between the k-points, spin-polarised): 46 s on 16 vCPUs (AMD EPYC).", "r²SCAN single point with independent-particle optics (19 atoms, 192 k-points, 1 k-point for the optics, 95 empty bands, spin-polarised): 81 s on 16 vCPUs (Intel Xeon).", "Together these used 76 vCPU-minutes."]}}